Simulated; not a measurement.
{"formula": "C26H30N12O8", "space_group": "P-1", "property": "electric field gradients and quadrupole couplings", "method": {"name": "r²SCAN+rVV10", "program": "dft", "known_error": "In our tests on 74 crystals, 83 quadrupole couplings of various elements lay typically 10% from the measured ones, and within 25% four times in five, though small ones can be far off."}, "notes": ["The gradients are for atoms at rest. Vzz is the tensor's principal value of largest size. A coupling is the size of eQVzz/h, for the isotope's tabulated quadrupole moment Q (Stone, IAEA, INDC(NDS)-0833, 2021). A site's number counts its element's sites in the structure's order.", "Our tests had no ²H, and no ¹⁴N in a molecule. Where water or a CH₃, NH₃ or NH₄ group turns, a measured coupling is an average, and can be far smaller.", "The remaining notes are on the crystal's structure and ground state.", "In a crystal of molecules, the gap in r²SCAN+rVV10 was typically 35 to 45% narrower than by G₀W₀ in our tests."], "caution": "Some of these results are doubtful; see the notes after them.", "structure": {"cell": {"a": 5.101, "b": 11.379, "c": 12.12, "alpha": 74.41, "beta": 87.32, "gamma": 86.57}, "sites": [["C", "2i", 0.0073, 0.496, 0.3411], ["C", "2i", 0.0203, 0.8335, 0.5373], ["C", "2i", 0.038, 0.1534, 0.0962], ["C", "2i", 0.0644, 0.8394, 0.3162], ["C", "2i", 0.1039, 0.4787, 0.4614], ["C", "2i", 0.1454, 0.1008, 0.6405], ["C", "2i", 0.1868, 0.774, 0.9683], ["C", "2i", 0.192, 0.4419, 0.2652], ["C", "2i", 0.2324, 0.7751, 0.4935], ["C", "2i", 0.3473, 0.028, 0.7201], ["C", "2i", 0.3588, 0.7072, 0.9128], ["C", "2i", 0.4099, 0.3606, 0.9234], ["C", "2i", 0.4187, 0.7074, 0.1309], ["H", "2i", 0.0055, 0.8297, 0.6279], ["H", "2i", 0.0249, 0.4064, 0.7019], ["H", "2i", 0.0785, 0.8437, 0.2257], ["H", "2i", 0.162, 0.3825, 0.4987], ["H", "2i", 0.1843, 0.5432, 0.6578], ["H", "2i", 0.1696, 0.0882, 0.9602], ["H", "2i", 0.2345, 0.4213, 0.1118], ["H", "2i", 0.282, 0.5292, 0.4568], ["H", "2i", 0.2468, 0.4167, 0.8798], ["H", "2i", 0.3402, 0.0932, 0.2731], ["H", "2i", 0.3362, 0.7076, 0.8244], ["H", "2i", 0.3526, 0.0392, 0.0857], ["H", "2i", 0.3857, 0.7253, 0.5494], ["H", "2i", 0.445, 0.7082, 0.2192], ["H", "2i", 0.5038, 0.9538, 0.5948], ["O", "2i", 0.0675, 0.1587, 0.1957], ["O", "2i", 0.1034, 0.4594, 0.1605], ["O", "2i", 0.3557, 0.0377, 0.8197], ["O", "2i", 0.4016, 0.3882, 0.2954], ["N", "2i", 0.169, 0.104, 0.5295], ["N", "2i", 0.1964, 0.088, 0.0425], ["N", "2i", 0.2168, 0.7744, 0.0769], ["N", "2i", 0.2544, 0.7771, 0.383], ["N", "2i", 0.4399, 0.3597, 0.0324], ["N", "2i", 0.4925, 0.0469, 0.3218]], "relaxed_in": "r²SCAN+rVV10", "starting_structure": "a measured one from the Crystallography Open Database"}, "values": {"sites": {"C1": {"Vzz_1e21_V_per_m2": 0.68, "asymmetry": 0.6}, "C2": {"Vzz_1e21_V_per_m2": 3.25, "asymmetry": 0.68}, "C3": {"Vzz_1e21_V_per_m2": 3.51, "asymmetry": 0.27}, "C4": {"Vzz_1e21_V_per_m2": 3.53, "asymmetry": 0.63}, "C5": {"Vzz_1e21_V_per_m2": -0.65, "asymmetry": 0.91}, "C6": {"Vzz_1e21_V_per_m2": 2.53, "asymmetry": 0.59}, "C7": {"Vzz_1e21_V_per_m2": 2.51, "asymmetry": 0.54}, "C8": {"Vzz_1e21_V_per_m2": 3.96, "asymmetry": 0.84}, "C9": {"Vzz_1e21_V_per_m2": 3.47, "asymmetry": 0.58}, "C10": {"Vzz_1e21_V_per_m2": 3.56, "asymmetry": 0.25}, "C11": {"Vzz_1e21_V_per_m2": 3.7, "asymmetry": 0.7}, "C12": {"Vzz_1e21_V_per_m2": 3.47, "asymmetry": 0.71}, "C13": {"Vzz_1e21_V_per_m2": 3.19, "asymmetry": 0.66}, "H1": {"Vzz_1e21_V_per_m2": 2.66, "asymmetry": 0.08, "isotope": "2H", "quadrupole_coupling_size_MHz": 0.184, "highest_NQR_line_MHz": 0.142}, "H2": {"Vzz_1e21_V_per_m2": 2.7, "asymmetry": 0.04, "isotope": "2H", "quadrupole_coupling_size_MHz": 0.187, "highest_NQR_line_MHz": 0.142}, "H3": {"Vzz_1e21_V_per_m2": 2.64, "asymmetry": 0.07, "isotope": "2H", "quadrupole_coupling_size_MHz": 0.182, "highest_NQR_line_MHz": 0.14}, "H4": {"Vzz_1e21_V_per_m2": 2.74, "asymmetry": 0.03, "isotope": "2H", "quadrupole_coupling_size_MHz": 0.189, "highest_NQR_line_MHz": 0.143}, "H5": {"Vzz_1e21_V_per_m2": 2.61, "asymmetry": 0.03, "isotope": "2H", "quadrupole_coupling_size_MHz": 0.181, "highest_NQR_line_MHz": 0.137}, "H6": {"Vzz_1e21_V_per_m2": 3.4, "asymmetry": 0.14, "isotope": "2H", "quadrupole_coupling_size_MHz": 0.235, "highest_NQR_line_MHz": 0.184}, "H7": {"Vzz_1e21_V_per_m2": 2.0, "asymmetry": 0.18, "isotope": "2H", "quadrupole_coupling_size_MHz": 0.138, "highest_NQR_line_MHz": 0.11}, "H8": {"Vzz_1e21_V_per_m2": 2.71, "asymmetry": 0.03, "isotope": "2H", "quadrupole_coupling_size_MHz": 0.188, "highest_NQR_line_MHz": 0.142}, "H9": {"Vzz_1e21_V_per_m2": 2.67, "asymmetry": 0.07, "isotope": "2H", "quadrupole_coupling_size_MHz": 0.185, "highest_NQR_line_MHz": 0.142}, "H10": {"Vzz_1e21_V_per_m2": 2.75, "asymmetry": 0.2, "isotope": "2H", "quadrupole_coupling_size_MHz": 0.19, "highest_NQR_line_MHz": 0.152}, "H11": {"Vzz_1e21_V_per_m2": 2.74, "asymmetry": 0.03, "isotope": "2H", "quadrupole_coupling_size_MHz": 0.189, "highest_NQR_line_MHz": 0.144}, "H12": {"Vzz_1e21_V_per_m2": 3.03, "asymmetry": 0.18, "isotope": "2H", "quadrupole_coupling_size_MHz": 0.209, "highest_NQR_line_MHz": 0.166}, "H13": {"Vzz_1e21_V_per_m2": 2.63, "asymmetry": 0.06, "isotope": "2H", "quadrupole_coupling_size_MHz": 0.182, "highest_NQR_line_MHz": 0.139}, "H14": {"Vzz_1e21_V_per_m2": 2.65, "asymmetry": 0.08, "isotope": "2H", "quadrupole_coupling_size_MHz": 0.183, "highest_NQR_line_MHz": 0.141}, "H15": {"Vzz_1e21_V_per_m2": 3.6, "asymmetry": 0.13, "isotope": "2H", "quadrupole_coupling_size_MHz": 0.249, "highest_NQR_line_MHz": 0.195}, "O1": {"Vzz_1e21_V_per_m2": -13.9, "asymmetry": 0.46, "isotope": "17O", "quadrupole_coupling_size_MHz": 8.57, "highest_NQR_line_MHz": 2.48}, "O2": {"Vzz_1e21_V_per_m2": 12.3, "asymmetry": 0.22, "isotope": "17O", "quadrupole_coupling_size_MHz": 7.64, "highest_NQR_line_MHz": 2.27}, "O3": {"Vzz_1e21_V_per_m2": -13.6, "asymmetry": 0.52, "isotope": "17O", "quadrupole_coupling_size_MHz": 8.41, "highest_NQR_line_MHz": 2.41}, "O4": {"Vzz_1e21_V_per_m2": -14.9, "asymmetry": 0.05, "isotope": "17O", "quadrupole_coupling_size_MHz": 9.24, "highest_NQR_line_MHz": 2.77}, "N1": {"Vzz_1e21_V_per_m2": -10.0, "asymmetry": 0.46, "Vzz_axis": "at 58° to its shortest bond (to C)", "isotope": "14N", "quadrupole_coupling_size_MHz": 4.95, "highest_NQR_line_MHz": 4.29}, "N2": {"Vzz_1e21_V_per_m2": -5.99, "asymmetry": 0.3, "Vzz_axis": "at 89° to the line to its nearest atom, an H", "isotope": "14N", "quadrupole_coupling_size_MHz": 2.96, "highest_NQR_line_MHz": 2.44}, "N3": {"Vzz_1e21_V_per_m2": -10.5, "asymmetry": 0.47, "Vzz_axis": "at 58° to its shortest bond (to C)", "isotope": "14N", "quadrupole_coupling_size_MHz": 5.19, "highest_NQR_line_MHz": 4.51}, "N4": {"Vzz_1e21_V_per_m2": -10.4, "asymmetry": 0.49, "Vzz_axis": "at 58° to its shortest bond (to C)", "isotope": "14N", "quadrupole_coupling_size_MHz": 5.16, "highest_NQR_line_MHz": 4.5}, "N5": {"Vzz_1e21_V_per_m2": -8.95, "asymmetry": 0.44, "Vzz_axis": "at 59° to its shortest bond (to C)", "isotope": "14N", "quadrupole_coupling_size_MHz": 4.42, "highest_NQR_line_MHz": 3.8}, "N6": {"Vzz_1e21_V_per_m2": -5.59, "asymmetry": 0.4, "Vzz_axis": "at 87° to the line to its nearest atom, an H", "isotope": "14N", "quadrupole_coupling_size_MHz": 2.76, "highest_NQR_line_MHz": 2.34}}}, "ground_state": {"method": "r²SCAN+rVV10", "program": "dft", "energy_above_hull_meV_per_atom": 191, "magnetic_order": "none"}, "notes_on_the_results": {"notes": ["By Löwdin's projections, N1's p orbital along the axis of Vzz holds 1.61 electrons, and the two across it 1.13 each on average; N3's p orbital along the axis of Vzz holds 1.62 electrons, and the two across it 1.12 each on average; N4's p orbital along the axis of Vzz holds 1.63 electrons, and the two across it 1.12 each on average. These counts move charge from anions to cations, so they compare only between sites with like neighbours, and to about 0.03 electron. In our tests such counts followed large changes of a gradient, but not always those of about 10%.", "Where the asymmetry is near 1, Vzz's sign and axis say little.", "The remaining notes are on the crystal's structure and ground state.", "Its volume ends 8% smaller than in the measured structure from which it began. The calculation leaves out thermal and zero-point expansion."]}, "run_times": {"this_property": ["r²SCAN+rVV10 single point with electric field gradients (76 atoms, 72 k-points): 38 s on 16 vCPUs (Intel Xeon).", "r²SCAN+rVV10 single point (76 atoms, 72 k-points): 1.7 min on 16 vCPUs (Intel Xeon).", "Together these used 37 vCPU-minutes."]}}